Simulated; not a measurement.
{"formula": "K2HgSnSe4", "space_group": "I-42m", "property": "relaxed structure and formation energy", "method": {"name": "r²SCAN+rVV10", "program": "dft", "known_error": "On compounds with a large volume per atom in our tests, it missed measured formation enthalpies by 0.06 eV per atom and volumes by 1.7% on average. Its competing phases and elements may have used any of our builds. Put on one zero, their energies agreed within 0.13 meV per atom in nine of ten, but about one magnetic run in fifty ended in another state."}, "notes": ["A learned potential took the relaxation's first steps, and DFT finished it. No distortion of lower symmetry was looked for, except any that an order of spins or orbitals brings, so the crystal may be unstable against one.", "The values with spin–orbit coupling rest on a further run, with no atom moved. All the others leave it out.", "The hull is built from a list of measured and predicted phases of these elements, in the same method. Most of those were relaxed by a learned potential and then loosely by DFT, which in a few left the potential's cell as it was.", "Our list of phases has no other structure of this formula, so none was compared.", "The gap in r²SCAN+rVV10 is typically 20 to 30% too narrow, by our tests."], "values": {"formation_energy_eV_per_atom": -0.879, "energy_above_hull_meV_per_atom": 0, "cohesive_energy_eV_per_atom": 2.99, "band_gap_eV": 1.93, "gap_is_direct": false, "least_direct_gap_eV": 1.99, "density_g_per_cm3": 5.28, "volume_Å3_per_atom": 28.03, "magnetic_order": "none", "formation_energy_with_spin_orbit_eV_per_atom": -0.879, "band_gap_with_spin_orbit_eV": 1.85, "least_direct_gap_with_spin_orbit_eV": 1.88, "dimensions_of_bonding": 3, "is_polar": false, "nearest_neighbours_Å": {"Sn–Se": 2.55, "Hg–Se": 2.72, "K–Se": 3.37}, "neighbours": {"K": "8 Se (4 at 3.37 and 4 at 3.50 Å) and 2 K at 3.50 Å", "Hg": "4 Se at 2.72 Å [HgSe₄ tetrahedron, angles 93 to 118°]", "Sn": "4 Se at 2.55 Å [SnSe₄ tetrahedron, angles 101 to 114°]", "Se": "1 Sn at 2.55 Å, 1 Hg at 2.72 Å (Sn–Se–Hg 83°) and 4 K (2 at 3.37 and 2 at 3.50 Å)"}, "shortest_distances_of_other_pairs_Å": {"Hg–Sn": 3.5}, "lowest_mixture_of_other_formulas": [{"formula": "K2SnSe3", "space_group": "Cmce", "share_of_atoms": 0.75, "formation_energy_eV_per_atom": -1.053, "structure_is_by_analogy": true}, {"formula": "HgSe", "space_group": "P3_221", "share_of_atoms": 0.25, "formation_energy_eV_per_atom": -0.254, "structure_is_from": "the Materials Project"}], "energy_above_that_mixture_meV_per_atom": -26}, "measured": ["Measured at an unlisted temperature: a = 8.068 Å and c = 6.950 Å (Brandmayer et al., Chemistry - A European Journal 10, 5147, 2004; COD 1535475). The relaxed volume is 0.9% smaller. In the measured cell, the relaxed fractional coordinates put every atom within 0.05 Å of its measured place.", "Measured on K2HgSnSe4 (tetragonal): band gap 2.01 eV.", "Measured on K2HgSnSe4 (tetragonal): density 5.237 g/cm³ (203 K, X-ray density).", "Measured on K2HgSnSe4 (tetragonal): density 5.237 g/cm³ (X-ray density).", "Measured: volume 28.27 Å³/atom (diffraction)."], "structure": {"cell": {"a": 8.007, "c": 6.994}, "sites": [["K", "4c", 0, 0.5, 0], ["Hg", "2a", 0, 0, 0], ["Sn", "2b", 0, 0, 0.5], ["Se", "8i", 0.1743, 0.1743, 0.2685]], "relaxed_in": "r²SCAN+rVV10", "before_relaxation": {"source": "a measured one from the Crystallography Open Database", "space_group": "I-42m", "cell": {"a": 8.068, "c": 6.95}, "sites": [["K", "4c", 0, 0.5, 0], ["Hg", "2a", 0, 0, 0], ["Sn", "2b", 0, 0, 0.5], ["Se", "8i", 0.1722, 0.1722, 0.2637]]}}, "notes_on_the_results": {"notes": ["Through its 4 Se, Hg shares edges with 2 Sn. Through its 4 Se, Sn shares edges with 2 Hg. That count leaves out K.", "The formation energy is relative to bcc K, solid Hg, grey Sn and trigonal Se.", "The HgSe in the mixture lies 24 meV per atom below its usual form, which is in space group F-43m (COD 9000047).", "The relaxed crystal is itself among the listed phases, one from the Materials Project, and the Materials Project or the COD lists a sample in its space group.", "No moments survive from a start with parallel spins.", "The band gap is indirect, from a point near k = (0.18, 0.18, 0) to a point near k = (0, 0, 0.51). The least direct gap lies at Γ. Here k is in the reciprocal axes of the conventional cell."]}, "run_times": {"relaxation_and_ground_state": ["r²SCAN+rVV10 single point, 3 runs (8 atoms): from 5 s (3×3×3 k-mesh) to 12 s (192 k-points) on 4 vCPUs (AMD EPYC), summing to 28 s.", "r²SCAN+rVV10 relaxation (8 atoms, 45 k-points, 6 steps): 16 s on 4 vCPUs (AMD EPYC).", "r²SCAN+rVV10 single point with band energies, 3 runs (8 atoms, 45 k-points): from 8 s (bands at 7 k-points) to 13 s (bands at 24 k-points) on 4 vCPUs (AMD EPYC), summing to 34 s.", "r²SCAN+rVV10+SOC single point with band energies (8 atoms, 3×3×3 k-mesh, bands at 8 k-points): 16 s on 4 vCPUs (AMD EPYC).", "Together these used 6.3 vCPU-minutes."]}}